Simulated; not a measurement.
{"formula": "Bi2CuO4", "space_group": "I4cm", "property": "magnetic ordering temperature, exchange couplings and magnons", "method": {"name": "r²SCAN linear response, with a classical Monte Carlo", "program": "The DFT code and UppASD 6.0.2", "known_error": "On insulators it came within a fifth of the measured ordering temperature for 10 of 16 in our first test, but within a quarter for only 3 of 11 in a second, where it gave 0.5 to 5 times the measured one."}, "notes": ["The spins are turned slightly, with all the electrons free to relax, and the energy is mapped on E = −Σ J e·e over pairs of unit vectors, so a positive J favours parallel spins.", "The magnons are from linear spin-wave theory without anisotropy.", "The response is on a k-mesh of 216 points, with 152 empty bands and a smearing of 0.05 eV.", "The response leaves out the U with which the crystal was relaxed.", "The Curie–Weiss temperature is much rougher than an ordering temperature, and can have the wrong sign where couplings compete.", "A coupling's neighbours are the number of such pairs that an atom of its first site has, on average.", "With the same couplings, quantum spins S would have mean-field and Curie–Weiss temperatures (S + 1)/S times as large as these classical ones.", "On Cu, r²SCAN's magnons are probably too high, as Sr₂CuO₂Cl₂'s are by over half.", "The values leave out spin–orbit coupling.", "The remaining notes are on the crystal's structure and ground state.", "A real form can lie above another if it is made at high pressure or temperature. DFT can also misrank two forms, as r²SCAN puts rutile above anatase, and hcp Co above bcc.", "In our tests on ten oxides and oxychlorides of divalent Cu, the gap in r²SCAN with a U missed measured ones by 0.4 eV on average, and was from 1.0 too narrow to 0.4 too wide.", "r²SCAN+U can choose the wrong magnetic order, or give one to a crystal that really has none.", "Where Cu is beyond divalent, the gap and the moments can be false: r²SCAN with a U gave both to LaCuO₃, whose films are paramagnetic metals (Wang et al., arXiv:2504.07369, 2025)."], "caution": "The crystal's structure or ground state is in some doubt; see the notes after the results.", "values": {"neel_temperature_K": 104, "mean_field_temperature_K": 161, "curie_weiss_temperature_K": -131, "model_keeps_the_order": true, "magnon_bandwidth_meV": 100, "fastest_magnon_speed_km_per_s": 61, "slowest_magnon_speed_km_per_s": 9.1, "mean_spins_with_what_they_induce_μB": {"Cu": 0.89}, "chief_couplings": [{"pair": "Cu–Cu", "distance_Å": 2.76, "neighbours": 2, "spins": "opposed", "J_meV": -0.9}, {"pair": "Cu–Cu", "distance_Å": 6.28, "neighbours": 4, "spins": "opposed", "J_meV": -9.0}, {"pair": "Cu–Cu", "distance_Å": 6.86, "neighbours": 8, "spins": "parallel", "J_meV": 0.15}, {"pair": "Cu–Cu", "distance_Å": 8.87, "neighbours": 4, "spins": "parallel", "J_meV": 0.8}]}, "measured": ["Measured on CuBi2O4 (P4/ncc): Néel temperature 42 K (by neutron diffraction).", "Measured on Bi2CuO4 (P4/ncc): Néel temperature 44 K."], "structure": {"cell": {"a": 8.874, "c": 5.526}, "sites": [["Bi", "8c", 0.1698, 0.6698, 0], ["Cu", "4a", 0, 0, 0.2051], ["O", "16d", 0.1122, 0.1865, 0.1893]], "relaxed_in": "r²SCAN+U (U = 3 eV on Cu)", "starting_structure": "a calculated one from the Alexandria database"}, "ground_state": {"method": "r²SCAN+U", "program": "dft", "energy_above_hull_meV_per_atom": 91, "magnetic_order": "antiferromagnetic"}, "notes_on_the_results": {"notes": ["In this calculation it is an insulator.", "All of one atom's couplings add up to: Cu +41.6 meV. In such a sum each counts as positive where it favours this order. The model fades them out between 7 and 14 Å, and each sum is of the faded ones, though the chief couplings are given whole. In the model, parallel spins lie 38 meV per spin above this order, with the structure held.", "In the model this order is stable against every small turn, so no spiral, canting or other order lies lower.", "The remaining notes are on the crystal's structure and ground state.", "The crystal lies 91 meV per atom above another structure of this formula, a measured one (COD 1006031) in space group P4/ncc."]}, "run_times": {"this_property": ["r²SCAN single point (14 atoms, 81 k-points, spin-polarised, light settings): 29 s on 4 vCPUs (AMD EPYC).", "r²SCAN single point with exchange couplings (14 atoms, 6×6×6 k-mesh, spin-polarised): 5.9 min on 16 vCPUs (AMD EPYC).", "UppASD, classical Heisenberg Monte Carlo temperature scan with the model's ground state and spin waves (2 spins and 94 couplings per cell, supercells of some thousands of spins): 27 s on 16 vCPUs (AMD EPYC).", "Together these used 1.7 vCPU-hours."]}}